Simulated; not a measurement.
{"formula": "CdO", "space_group": "Fm-3m", "property": "point defect", "of": {"defect": "Y on Cd's site"}, "method": {"name": "HSE06 supercell at one k-point, with the atoms relaxed from where r²SCAN left them after a search in PBEsol, and corrected for its size, with r²SCAN's changes of energy in a larger supercell of 128 atoms", "program": "VASP 6.6.1, with our DFT code for the band gap and the permittivities, and pydefect 0.10.1 for the correction", "known_error": "Twenty donors' levels were 0.13 eV from measured ones on average, but the eight deeper than 0.1 eV were 0.3 off and the worst 1.2; those tests had no larger supercell, no relaxation in the hybrid and no host whose gap r²SCAN closes."}, "notes": ["A shallow level's depth isn't the hybrid's own, since the model takes its mass and permittivity from the study in r²SCAN.", "The remaining notes are on the crystal's structure and ground state.", "The gap of an oxide of Zn, Cd, In or tetravalent Sn in r²SCAN is often half the real one."], "caution": "Some of these results are doubtful; see the notes after them.", "values": {"host_band_gap_eV": 0.9, "stable_charges": [1, 0], "transition_levels": [{"charges": "+1/0", "above_valence_band_eV": 0.9, "below_conduction_band_eV": 0.0, "kind": "shallow donor"}]}, "structure": {"cell": {"a": 4.706}, "sites": [["Cd", "4a", 0, 0, 0], ["O", "4b", 0.5, 0.5, 0.5]], "relaxed_in": "r²SCAN", "starting_structure": "a measured one from the Crystallography Open Database"}, "ground_state": {"method": "r²SCAN", "program": "our DFT code", "energy_above_hull_meV_per_atom": 0, "magnetic_order": "none"}, "notes_on_the_results": {"notes": ["Charges from +1 to −1 were calculated, in a supercell of 54 atoms whose images lie 10.0 Å apart. There, at one mean-value k-point, away from Γ, VASP relaxed nine defect structures with PBEsol, and then, with r²SCAN, the best at each charge that the defect held. A relaxation stops, often at its first step in the second functional, once it is predicted to gain under 4 meV more in the first or 8 meV in the second, and that gain is counted. One that runs out of steps may have up to 50 meV left. The size correction (after Kumagai and Oba) uses a static permittivity of 17.4. That permittivity may not be converged.", "VASP then relaxed the perfect cell and two of the defect's structures in HSE06, on the same lattice. The perfect cell's atoms hardly moved. The valence-band top is the perfect cell's highest level, moved by r²SCAN's step from its k-point to the true top, and the gap of 0.9 eV is HSE06's by our DFT code.", "With r²SCAN, VASP also relaxed the states that are stable or nearly so in a larger supercell, of 128 atoms whose images lie 13.3 Å apart, and corrected them likewise. That changed their energies by 0.00 eV at +1. HSE06 wasn't run in that cell, and its energies at those charges are given the same changes.", "As the Fermi level rises through the gap, the defect's charge goes from +1 to 0. (+1/0) is shallow: no deeper state of its electron was found, and a hydrogen-like model with a calculated band mass of 0.15 free-electron masses binds it by under 0.01 eV. No negative state was found to be stable in the gap.", "Counting from the valence-band top, the study from r²SCAN's energies, in the same gap, has (+1/0) shallow, under 0.01 eV from the conduction-band bottom by a hydrogen-like model.", "At a charge of +1, it has 6 O at 2.29 Å, where Cd had 6 O at 2.35 Å.", "In HSE06 some of the charge is in a band at a charge of 0, so that state is left out.", "The defect's own relaxation in HSE06 gained 0.00 eV at +1.", "At a charge of −1 the extra electrons spread widely from each of the search's usual starting structures that settled in PBEsol, whose conduction band lies too low. So three distorted starting structures were relaxed again at a k-point where that band lies 1.19 eV higher. None gave a settled structure with those electrons localised in the gap. A DX centre isn't ruled out.", "These further numbers aren't settled. A state at a charge of 0 isn't counted, since some of the charge is in a band. If it is counted, then by HSE06's own states, at +1 and 0, (+1/0) lies 1.33 eV inside the conduction band. The energy of so spread an electron depends on the cell. At its one k-point, the perfect crystal's lowest empty level lies 1.58 eV above the conduction-band bottom, and the electron gains up to 0.19 eV by exchange with itself.", "With so narrow a gap in r²SCAN the bands are far from parabolic, so the band mass is rough, and so is a shallow level's depth. Only the nearest neighbours are listed, so longer bonds may be left out.", "The remaining notes are on the crystal's structure and ground state.", "Learned potentials relaxed some other structures of this formula and put them higher, and DFT didn't calculate them, so one may still be lower."]}, "run_times": {"this_property": ["Our DFT code, r²SCAN single point, 2 runs (2 atoms): 4 s (7×7×7 k-mesh) and 4 s (11×11×11 k-mesh) on 4 vCPUs (AMD EPYC).", "Our DFT code, r²SCAN single point with band energies, 3 runs (2 atoms): from 6 s (10×10×10 k-mesh, bands at 5 k-points) to 7 s (10×10×10 k-mesh, bands at 146 k-points) on 4 vCPUs (Intel Xeon), summing to 19 s.", "Our DFT code, HSE06 single point (2 atoms, 8×8×8 k-mesh): 4 s on 16 vCPUs (AMD EPYC).", "Our DFT code, r²SCAN DFPT Γ-point phonons, permittivity and Born charges with their ground state (2 atoms, 10×10×10 k-mesh, further k-points of its own for the field's response): 27 s on 4 vCPUs (Intel Xeon).", "pydefect, finite-size charge corrections, 10 runs: 2 to 3 s each on 4 vCPUs, summing to 27 s.", "Its runs, timed or not, include those on the perfect crystal, and the semilocal search for the defect's structures."]}}